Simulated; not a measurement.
{"material": "amorphous Hf₅₇Al₃₁Si₆Ti₆ oxide", "nominal_atomic_percent": {"Al": 10.9, "Hf": 20.04, "O": 64.85, "Si": 2.11, "Ti": 2.11}, "how_its_cells_were_made": "The learned potential PET-MAD-S 1.6 cooled 6 melts of about 100 atoms (starting temperature 4100 to 4400 K) at 91 to 98 K/ps, with its pressure corrected to DFT's, to 45% of their starting temperature, and then to 300 K in a few ps. VASP, in r²SCAN+rVV10 without spin, then relaxed each glass's atoms and volume at 0 K. Springs kept the hot anions from pairing. So fast a quench leaves more disorder than a real glass has, and the composition may really crystallise or unmix.", "cell": "Number 3 of 6. One cell's values scatter about the glass's.", "atoms_in_the_cell": {"Al": 10, "Hf": 20, "O": 63, "Si": 2, "Ti": 2}, "structure": {"method": "A learned potential's quench, last relaxed in r²SCAN+rVV10 by our DFT code.", "cubic_cell_side_angstrom": 10.51, "positions_angstrom": {"Al": [[2.12, 7.86, 3.34], [6.42, 1.82, 9.95], [7.7, 9.31, 5.66], [6.01, 3.54, 6.78], [8.49, 4.7, 8.35], [9.2, 7.24, 6.53], [1.77, 0.98, 3.1], [1.12, 8.83, 7.33], [3.63, 6.05, 5.77], [4.1, 8.59, 7.62]], "Hf": [[3.95, 1.4, 8.01], [2.99, 4.96, 2.34], [3.5, 3.17, 4.98], [0.28, 10.17, 0.21], [6.46, 6.87, 8.02], [6.54, 6.09, 1.02], [3.66, 10.26, 0.76], [1.17, 5.5, 8.21], [9.13, 3.9, 5.69], [1.7, 2.46, 10.18], [1.08, 0.96, 6.01], [4.34, 4.3, 9.93], [6.71, 1.26, 4.9], [2.76, 7.35, 10.42], [9.3, 7.07, 10.12], [3.72, 9.73, 4.71], [9.02, 1.0, 7.98], [6.55, 9.14, 2.87], [9.94, 9.46, 3.78], [9.47, 6.31, 3.28]], "O": [[8.05, 10.39, 4.08], [0.76, 5.2, 2.47], [4.63, 7.03, 6.92], [8.34, 8.04, 3.51], [2.0, 1.04, 1.35], [3.05, 5.73, 9.27], [3.03, 5.11, 4.32], [4.52, 5.52, 1.1], [0.3, 0.81, 4.13], [7.82, 2.3, 0.46], [9.66, 8.98, 9.69], [5.93, 5.5, 9.52], [7.18, 7.67, 10.04], [0.32, 7.28, 7.28], [5.66, 2.71, 8.46], [9.48, 8.91, 5.77], [4.44, 3.45, 3.06], [3.02, 1.13, 4.39], [0.58, 3.87, 9.38], [5.37, 2.81, 0.66], [1.66, 2.95, 3.41], [10.49, 2.91, 1.37], [9.91, 9.92, 1.86], [4.42, 8.55, 0.07], [9.95, 4.69, 7.29], [2.74, 3.72, 0.8], [6.83, 9.93, 1.12], [5.68, 8.76, 8.35], [8.5, 2.87, 8.52], [2.61, 6.95, 1.94], [7.36, 3.02, 5.62], [7.67, 0.35, 6.58], [2.04, 9.61, 3.24], [2.5, 2.21, 6.61], [6.44, 1.89, 3.05], [5.85, 9.69, 4.86], [4.69, 4.48, 6.04], [3.16, 3.07, 8.88], [5.08, 2.02, 5.96], [2.27, 5.38, 6.67], [0.4, 7.6, 3.62], [5.06, 0.54, 9.87], [9.09, 5.96, 5.23], [1.95, 9.12, 0.47], [2.53, 8.35, 8.37], [1.78, 9.56, 5.84], [7.41, 7.77, 6.44], [6.8, 4.46, 2.18], [4.03, 10.17, 6.81], [10.26, 1.41, 9.8], [8.67, 4.89, 10.1], [8.66, 6.53, 1.45], [9.58, 3.88, 3.73], [0.28, 10.44, 7.64], [0.76, 6.7, 9.99], [5.99, 7.37, 2.36], [3.32, 7.69, 4.66], [4.53, 9.94, 2.62], [8.6, 6.59, 8.24], [7.11, 4.88, 7.25], [9.93, 2.1, 6.37], [7.46, 0.39, 9.22], [2.56, 0.7, 9.36]], "Si": [[5.84, 3.15, 2.23], [0.35, 3.66, 2.74]], "Ti": [[9.24, 3.1, 10.42], [6.47, 9.47, 9.93]]}}, "density": {"method": "The volume that VASP's r²SCAN+rVV10 gave after the learned potential's quench.", "known_error": "It was 4% from the measured density (root mean square) in 45 oxide glasses and dense films.", "g_per_cm3": 7.15}, "thermal_conductivity": {"method": "Calculated by the harmonic theory of Allen and Feldman, in r²SCAN+rVV10 without spin, by our plane-wave PAW DFT code. That relaxed the cell's atoms again at its volume, to 0.003 eV/Å, and found its force constants by perturbation theory, at 500 eV and Γ. They were interpolated to 4×4×4 wavevectors, with the long-ranged forces of the Born charges. A mode's diffusivity sums its couplings to the others by the heat flux, and we gave that sum's delta function a Gaussian's standard deviation of 1.3 meV, which is four spacings of the lower half of the modes. The modes have Bose–Einstein statistics, and the structure is frozen at every temperature. Anharmonicity, the long free paths of sound waves, any electrons' heat and a film's interfaces are left out.", "known_error": "It usually reads low, and it failed its check on films. For about 55 bulk oxide glasses at room temperature, it gave a median 0.8 of the measured value, and 0.65 to 1.1 for eight in ten. About a quarter of those were measured as diffusivities, which we multiplied by our own heat capacities. For 19 oxide and nitride films the median was 0.8 too, but that range was 0.5 to 1.6, and it predicted the changes between one laboratory's films no better than assuming none. In–Zn and In–Ga–Zn oxides read 0.45 to 0.75, and no oxide of Hf or Zr could be checked. Other temperatures are nearly unchecked, and the cold values can be much lower still, as Si₃N₄'s was at 100 K.", "at_300_k_w_per_m_k": 0.834, "along_x_y_and_z_at_300_k_w_per_m_k": [0.831, 0.828, 0.843], "by_temperature_w_per_m_k": {"100 K": 0.38, "150 K": 0.542, "200 K": 0.669, "250 K": 0.764, "300 K": 0.834, "400 K": 0.925, "500 K": 0.978, "600 K": 1.01}}, "dielectric_response": {"method": "Perturbation theory in r²SCAN+rVV10 by our DFT code, on a shifted 2×2×2 mesh, with the ions' part from the harmonic modes at Γ. One soft mode can dominate that part in a cell.", "known_error": "These weren't themselves checked against measurements. In 356 oxide cells both constants were a median 2% above those of a method in VASP, whose static constant erred by about 25% against measured oxides. That one was 1.6 to 1.8 times too high for five of nine films with much La or Zr, and only 0.4 to 0.6 of the four highest measured constants, those of Nb₂O₅, SrTa₂O₆, LaLuO₃ and a bismuth borate.", "electronic_dielectric_constant": 3.89, "static_dielectric_constant": 16.0, "mean_born_charges_e": {"Al": 2.98, "Hf": 4.9, "O": -2.29, "Si": 3.63, "Ti": 4.69}}, "run_times": ["r²SCAN+rVV10 relaxation, perturbation theory with a field and Allen–Feldman sums in our DFT code (97 atoms): 614 s on 16 vCPUs (AMD EPYC)."]}